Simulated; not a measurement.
{"formula": "NaCuF3", "space_group": "P2_1/c", "property": "band gap", "method": {"name": "HSE06, without phonons or spin–orbit coupling", "program": "dft", "known_error": "In our tests on 44 magnetic insulators of 3d metals, HSE06 missed the measured gap, mostly an edge of absorption, by 0.7 eV on average, and was usually too wide."}, "notes": ["Excitations within a partly filled d shell can absorb light far below this gap.", "Coordinates of k are in the reciprocal axes of the conventional cell.", "The remaining notes are on the crystal's structure and ground state.", "r²SCAN can choose the wrong magnetic order, or give one to a crystal that really has none."], "structure": {"cell": {"a": 5.319, "b": 5.525, "c": 9.337, "beta": 121.98}, "sites": [["Na", "4e", 0.2164, 0.0626, 0.7388], ["Cu", "2a", 0, 0, 0], ["Cu", "2d", 0.5, 0, 0.5], ["F", "4e", 0.1378, 0.2098, 0.4502], ["F", "4e", 0.2183, 0.6898, 0.4321], ["F", "4e", 0.3873, 0.0421, 0.2755]], "relaxed_in": "r²SCAN", "starting_structure": "a calculated one from the Materials Project"}, "values": {"band_gap_eV": 4.12, "gap_type": "direct", "valence_top_at": "zone-boundary point k = (0, 0, 0.5)", "conduction_bottom_at": "zone-boundary point k = (0, 0, 0.5)", "least_direct_gap_eV": 4.12, "sizes_of_the_largest_moments_within_atomic_spheres_μB": {"Cu": 0.82}}, "ground_state": {"method": "r²SCAN", "program": "dft", "energy_above_hull_meV_per_atom": 0, "band_gap_eV": 0.98, "magnetic_order": "antiferromagnetic"}, "notes_on_the_results": {"notes": ["The valence bands are as high at Γ, to within 0.01 eV."]}, "run_times": {"this_property": ["HSE06 single point with band energies (20 atoms, 36 k-points, bands at 6 k-points, spin-polarised): 1.8 min on 16 vCPUs (AMD EPYC)."]}}